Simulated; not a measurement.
{"formula": "TlAg2CoF8", "space_group": "P2/m", "property": "electric field gradients and quadrupole couplings", "method": {"name": "r²SCAN+U (U = 2.3 eV on Co)", "program": "dft", "known_error": "In our tests on 74 crystals, none a known magnet or with a U, 83 quadrupole couplings lay typically 10% from the measured ones, but small ones can be far off, and in four salts with nearly degenerate d orbitals Fe's Mössbauer splittings were mostly 1.6 to 3 times too large."}, "notes": ["The gradients are for atoms at rest. Vzz is the tensor's principal value of largest size. A coupling is the size of eQVzz/h, for the isotope's tabulated quadrupole moment Q (Stone, IAEA, INDC(NDS)-0833, 2021). A site's number counts its element's sites in the structure's order.", "Spin–orbit coupling is left out, which can move the gradients at and beside Tl. In our tests it moved some heavy elements' by next to nothing, and Bi's in Bi₂Se₃ by over half.", "We haven't compared a gradient at Tl with measurement, so the known error doesn't cover it.", "The gradients are those of the magnetic state, whose order, uneven filling of the orbitals or slight distortion can give a site a gradient or an asymmetry that the structure's symmetry forbids. Where it makes a site's atoms differ, the largest is given. An NQR line leaves out the hyperfine field of that order, which would split it.", "The remaining notes are on the crystal's structure and ground state.", "In our tests on five chlorides and bromides, the gap in r²SCAN with a U was up to 1.5 eV too narrow. We have tested no fluoride, whose gap may be several eV too narrow.", "r²SCAN+U can choose the wrong magnetic order, or give one to a crystal that really has none."], "caution": "Some of these results are doubtful; see the notes after them.", "values": {"sites": {"Tl": {"Vzz_1e21_V_per_m2": 27.6, "asymmetry": 0.6}, "Ag": {"Vzz_1e21_V_per_m2": 2.6, "asymmetry": 1.0}, "Co": {"Vzz_1e21_V_per_m2": 11.9, "asymmetry": 0.04, "Vzz_axis": "towards a neighbouring F", "isotope": "59Co", "quadrupole_coupling_size_MHz": 120, "highest_NQR_line_MHz": 25.8}, "F1": {"Vzz_1e21_V_per_m2": 13.9, "asymmetry": 0.27}, "F2": {"Vzz_1e21_V_per_m2": 9.43, "asymmetry": 0.41}, "F3": {"Vzz_1e21_V_per_m2": -8.78, "asymmetry": 0.42}}}, "structure": {"cell": {"a": 5.081, "b": 6.66, "c": 5.326, "beta": 91.05}, "sites": [["Tl", "1a", 0, 0, 0], ["Ag", "2l", 0.5, 0.2729, 0.5], ["Co", "1b", 0, 0.5, 0], ["F", "2m", 0.3193, 0, 0.2567], ["F", "2n", 0.2871, 0.5, 0.2118], ["F", "4o", 0.1532, 0.2742, 0.8027]], "relaxed_in": "r²SCAN+U (U = 2.3 eV on Co)", "starting_structure": "a calculated one from the Alexandria database"}, "ground_state": {"method": "r²SCAN+U", "program": "dft", "energy_above_hull_meV_per_atom": 34, "magnetic_order": "antiferromagnetic"}, "notes_on_the_results": {"notes": ["By Löwdin's projections, Co's d orbitals hold 6.77 electrons, and dxy + dx²−y² − (dxz + dyz)/2 − dz² is +0.66, with z along the axis of Vzz. These counts move charge from anions to cations, so they compare only between sites with like neighbours, and to about 0.03 electron. A positive imbalance makes Vzz more positive, but uneven p orbitals, which aren't counted, often outweigh it.", "Where the asymmetry is near 1, Vzz's sign and axis say little.", "The remaining notes are on the crystal's structure and ground state.", "The electrons with a U may settle in several states, and this is the lowest that a search found in this cell."]}, "run_times": {"this_property": ["r²SCAN+U single point with electric field gradients (24 atoms, 112 k-points, spin-polarised): 36 s on 16 vCPUs (Intel Xeon).", "r²SCAN+U single point (24 atoms, 112 k-points, spin-polarised): 49 s on 16 vCPUs (Intel Xeon).", "Together these used 23 vCPU-minutes."]}}